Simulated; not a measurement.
{"material": "amorphous Hf₇₀Lu₃₀ oxynitride with 50% N", "nominal_atomic_percent": {"Hf": 28.23, "Lu": 12.1, "N": 29.84, "O": 29.84}, "how_its_cells_were_made": "The learned potential PET-MAD-S 1.6 cooled 6 melts of about 101 atoms (starting temperature 4400 to 4500 K) at 98 to 300 K/ps, with its pressure corrected to DFT's, to 45% of their starting temperature, and then to 300 K in a few ps. VASP, in r²SCAN+rVV10 without spin, then relaxed each glass's atoms and volume at 0 K. Springs kept the hot anions from pairing. So fast a quench leaves more disorder than a real glass has, and the composition may really crystallise or unmix.", "cell": "Number 6 of 6. One cell's values scatter about the glass's.", "atoms_in_the_cell": {"Hf": 28, "Lu": 12, "N": 30, "O": 29}, "structure": {"method": "A learned potential's quench, last relaxed in r²SCAN+rVV10 by our DFT code.", "cubic_cell_side_angstrom": 11.029, "positions_angstrom": {"Hf": [[0.23, 9.78, 7.82], [1.35, 3.65, 0.57], [2.96, 10.2, 6.6], [9.66, 8.13, 5.84], [4.46, 6.76, 7.88], [5.5, 5.3, 4.24], [8.07, 2.73, 4.02], [2.29, 7.51, 1.0], [10.67, 5.71, 3.58], [10.37, 9.83, 0.31], [5.96, 10.96, 7.96], [8.37, 0.06, 5.64], [3.6, 9.26, 9.77], [10.25, 6.71, 0.59], [2.42, 2.09, 4.3], [10.62, 1.81, 2.37], [2.43, 10.67, 1.56], [4.77, 2.89, 2.18], [2.66, 4.88, 5.93], [1.16, 7.12, 8.88], [6.51, 3.67, 9.1], [4.44, 1.34, 10.25], [8.38, 6.93, 8.52], [1.12, 1.31, 9.47], [2.5, 4.97, 2.8], [7.87, 4.46, 1.29], [8.58, 4.65, 6.21], [2.97, 4.65, 9.39]], "Lu": [[6.98, 9.24, 0.03], [5.15, 0.1, 4.0], [10.05, 3.94, 9.27], [8.09, 8.1, 3.0], [5.99, 8.33, 5.78], [5.01, 5.79, 0.47], [10.87, 2.53, 6.17], [5.06, 8.39, 2.4], [8.98, 0.94, 9.38], [2.65, 7.75, 4.39], [0.2, 10.07, 3.96], [7.46, 0.82, 1.78]], "N": [[6.63, 9.92, 2.4], [1.2, 3.15, 2.59], [3.29, 7.0, 10.19], [10.77, 10.66, 9.55], [0.56, 8.09, 10.92], [0.29, 10.93, 1.74], [3.84, 3.86, 4.0], [10.14, 10.16, 6.08], [3.59, 9.13, 0.87], [4.39, 6.36, 5.81], [4.56, 9.28, 7.57], [9.65, 4.13, 4.5], [3.57, 1.04, 2.53], [11.02, 2.32, 11.01], [10.25, 7.72, 3.97], [0.77, 5.81, 1.71], [2.38, 5.78, 7.77], [5.5, 1.83, 8.6], [8.74, 2.78, 1.99], [1.53, 5.8, 4.52], [3.48, 4.15, 0.96], [6.19, 4.51, 2.38], [8.94, 0.75, 3.71], [1.91, 3.04, 5.99], [2.66, 2.66, 9.84], [5.37, 10.44, 9.94], [2.03, 8.84, 8.34], [10.43, 7.74, 7.85], [3.63, 6.67, 2.48], [4.89, 5.01, 8.91]], "O": [[6.38, 7.12, 3.89], [3.51, 0.65, 5.34], [1.67, 0.34, 7.61], [8.26, 2.85, 9.88], [8.98, 5.95, 2.13], [6.69, 4.76, 10.75], [1.6, 9.23, 5.54], [6.24, 1.86, 3.38], [6.27, 10.79, 5.84], [8.53, 2.14, 6.03], [7.81, 4.79, 8.12], [5.74, 2.0, 0.59], [8.52, 10.89, 0.17], [1.83, 9.01, 2.79], [4.39, 9.08, 4.46], [9.24, 5.83, 10.15], [10.3, 4.38, 7.21], [2.64, 0.05, 10.46], [6.43, 7.3, 7.8], [8.43, 6.61, 6.33], [6.28, 7.44, 0.93], [0.88, 5.1, 10.06], [9.16, 8.4, 1.15], [7.93, 10.98, 7.86], [8.22, 8.48, 9.6], [6.84, 4.19, 5.19], [0.6, 1.16, 4.29], [10.62, 2.04, 8.28], [7.97, 8.99, 5.1]]}}, "density": {"method": "The volume that VASP's r²SCAN+rVV10 gave after the learned potential's quench.", "known_error": "It was 4% from the measured density (root mean square) in 45 oxide glasses and dense films.", "g_per_cm3": 9.88}, "thermal_conductivity": {"method": "Calculated by the harmonic theory of Allen and Feldman, in r²SCAN+rVV10 without spin, by our plane-wave PAW DFT code. That relaxed the cell's atoms again at its volume, to 0.003 eV/Å, and found its force constants by perturbation theory, at 500 eV and Γ. They were interpolated to 4×4×4 wavevectors, with the long-ranged forces of the Born charges. A mode's diffusivity sums its couplings to the others by the heat flux, and we gave that sum's delta function a Gaussian's standard deviation of 1.1 meV, which is four spacings of the lower half of the modes. The modes have Bose–Einstein statistics, and the structure is frozen at every temperature. Anharmonicity, the long free paths of sound waves, any electrons' heat and a film's interfaces are left out.", "known_error": "It usually reads low, and it failed its check on films. For about 55 bulk oxide glasses at room temperature, it gave a median 0.8 of the measured value, and 0.65 to 1.1 for eight in ten. About a quarter of those were measured as diffusivities, which we multiplied by our own heat capacities. For 19 oxide and nitride films the median was 0.8 too, but that range was 0.5 to 1.6, and it predicted the changes between one laboratory's films no better than assuming none. In–Zn and In–Ga–Zn oxides read 0.45 to 0.75, and no oxide of Hf or Zr could be checked. Other temperatures are nearly unchecked, and the cold values can be much lower still, as Si₃N₄'s was at 100 K.", "cautions": ["Some of these results are doubtful; see the notes after them."], "at_300_k_w_per_m_k": 0.771, "along_x_y_and_z_at_300_k_w_per_m_k": [0.774, 0.79, 0.75], "by_temperature_w_per_m_k": {"100 K": 0.421, "150 K": 0.549, "200 K": 0.647, "250 K": 0.719, "300 K": 0.771, "400 K": 0.837, "500 K": 0.873, "600 K": 0.895}, "notes_on_the_results": {"cautions": ["In this cell, the Bragg reflections are near or over our limit for a glass, so there may be some crystalline order.", "In this cell, some interpolated modes away from Γ are imaginary, and are left out."]}}, "dielectric_response": {"method": "Perturbation theory in r²SCAN+rVV10 by our DFT code, on a shifted 2×2×2 mesh, with the ions' part from the harmonic modes at Γ. One soft mode can dominate that part in a cell.", "known_error": "These weren't themselves checked against measurements. In 356 oxide cells both constants were a median 2% above those of a method in VASP, whose static constant erred by about 25% against measured oxides. That one was 1.6 to 1.8 times too high for five of nine films with much La or Zr, and only 0.4 to 0.6 of the four highest measured constants, those of Nb₂O₅, SrTa₂O₆, LaLuO₃ and a bismuth borate.", "electronic_dielectric_constant": 5.82, "static_dielectric_constant": 24.0, "mean_born_charges_e": {"Hf": 4.69, "Lu": 3.81, "N": -3.29, "O": -2.7}}, "notes_on_the_results": {"remarks": ["2 of the 6 melts showed Bragg peaks at first, and ended amorphous only when cooled again, faster."]}, "run_times": ["r²SCAN+rVV10 relaxation, perturbation theory with a field and Allen–Feldman sums in our DFT code (99 atoms): 966 s on 16 vCPUs (AMD EPYC)."]}